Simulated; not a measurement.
{"formula": "Sc2Pd9Zn", "space_group": "P4/mmm", "property": "Bader charges", "method": {"name": "r²SCAN, with Bader's analysis of the density", "program": "our DFT code", "known_error": "In our tests on over 100 crystals, our DFT code's and VASP's mean charges of an element differed by 0.01 e in the median, and by about 0.3 e at most, in perchlorates, where our DFT code's match a calculation with all the electrons."}, "notes": ["Sites are numbered by element in the order of the structure's list, and are given only where an element's atoms differ by 0.05 e or more.", "A Bader charge is not an oxidation state: in a salt it's usually smaller, and in an alloy it also counts how the atoms share the space.", "Our own script averages the atoms' charges, and gives any maximum of the density on a bond between two like atoms of a non-metal or metalloid to those atoms.", "Electrons between the atoms, as in an electride, count as an atom's unless the density has a maximum there."], "values": {"mean_charges_e": {"Sc": 1.66, "Pd": -0.43, "Zn": 0.54}, "charges_of_unlike_sites_e": {"Pd1": -0.2, "Pd2": -0.53, "Pd3": -0.54, "Pd4": -0.38}, "mean_basin_volumes_Å3": {"Sc": 9.8, "Pd": 17.0, "Zn": 11.5}}, "structure": {"cell": {"a": 3.947, "c": 11.798}, "sites": [["Sc", "2g", 0, 0, 0.3277], ["Pd", "1c", 0.5, 0.5, 0], ["Pd", "2e", 0, 0.5, 0.5], ["Pd", "2h", 0.5, 0.5, 0.332], ["Pd", "4i", 0, 0.5, 0.1613], ["Zn", "1a", 0, 0, 0]], "relaxed_in": "r²SCAN", "starting_structure": "a calculated one from the Alexandria database"}, "ground_state": {"method": "r²SCAN", "program": "our DFT code", "energy_above_hull_meV_per_atom": 21, "magnetic_order": "none"}, "run_times": {"this_property": ["Our DFT code, r²SCAN single point with Bader charges (12 atoms, 486 k-points): 24 s on 4 vCPUs (AMD EPYC)."]}}